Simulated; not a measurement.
{"formula": "HgCl", "space_group": "I4/mmm", "property": "relaxed structure and ground state", "method": {"name": "MS2", "program": "VASP 6.6.1", "in_general": "The crystal is relaxed with density functional theory in VASP, a plane-wave PAW code, using MS2, a meta-GGA functional, with spin. DFT starts from a learned potential's guess (PET-MAD or PET-OMat) where that lies near the starting structure, and from the starting structure too where the guess goes far. A few collinear magnetic orders are tried wherever a moment survives, and the relaxation keeps the starting symmetry unless such an order lowers it. All this is at 0 K, for perfectly ordered crystals, without zero-point energy, spin–orbit coupling, a Hubbard U or long-range dispersion forces. VASP gives the energies, forces and stresses, and our own optimiser moves the atoms and the cell, with the stress corrected for the finite cutoff. In our tests, runs on one structure settled in states up to 0.17 eV per atom apart, and volumes were up to 8% too small."}, "structure": {"cell": {"a": 4.545, "c": 10.981}, "sites": [["Hg", "4e", 0, 0, 0.1162], ["Cl", "4e", 0, 0, 0.3374]], "relaxed_in": "MS2", "starting_structure": "a measured one from the Crystallography Open Database", "before_relaxation": {"space_group": "I4/mmm", "cell": {"a": 4.479, "c": 10.905}, "sites": [["Hg", "4e", 0, 0, 0.119], ["Cl", "4e", 0, 0, 0.3356]]}}, "values": {"volume_Å3_per_atom": 28.36, "density_g_per_cm3": 6.91, "formation_energy_eV_per_atom": -0.566, "band_gap_eV": 2.93, "least_direct_gap_eV": 3.46, "magnetic_order": "none"}, "measured": ["Measured at an unlisted temperature: a = 4.479 Å and c = 10.905 Å (Calos et al., Zeitschrift für Kristallographie 187, 305, 1989; COD 9008395). The relaxed volume is 3.7% larger. In the measured cell, the relaxed fractional coordinates put every atom within 0.04 Å of its measured place."], "notes_on_the_results": {"notes": ["Relaxed HgCl: space group I4/mmm, 4 atoms in the primitive cell, 28.36 Å³ per atom, 6.91 g/cm³", "Neighbours: Hg has 1 Cl at 2.43 Å and 1 Hg at 2.55 Å (Cl–Hg–Hg 180°) [4 more Cl at 3.25 Å]. Cl has 1 Hg at 2.43 Å.", "The strongest bonds, judged by their lengths, form separate Hg₂Cl₂ groups, and the shortest contact between those is Hg–Cl at 3.25 Å.", "Formation energy: −0.566 eV per atom, from solid Hg (space group R-3m) and Cl₂ molecules.", "Magnetism: no moments survive from a start with parallel spins.", "Band gap (MS2): 2.93 eV, indirect, from the zone-boundary point k = (0.5, 0, 0.5) to a point near k = (0.02, 0.02, 0.64). The least direct gap is 3.46 eV, at a point near k = (0, 0, 0.81). Here k is in the reciprocal axes of the conventional cell."]}, "run_times": {"this_calculation": ["VASP, MS2 single point (4 atoms, 75 k-points, spin-polarised, light settings): 45 s on 4 vCPUs (AMD EPYC).", "The learned potential PET-OMat, finite-difference Hessian to precondition DFT's relaxation, 2 runs (4 atoms): 9 to 13 s each on 4 vCPUs.", "VASP, MS2 relaxation, 2 runs (4 atoms): 1.9 min (75 k-points, 4 steps) and 2.5 min (200 k-points, 3 steps) on 4 vCPUs (AMD EPYC).", "VASP, MS2 single point with band energies (4 atoms, 75 k-points, bands at 132 k-points): 3.8 min on 4 vCPUs (AMD EPYC).", "Together these used 37 vCPU-minutes."]}}